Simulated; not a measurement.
{"material": "amorphous SiO₂/largely crystalline HfO₂ with an oxide layer of Th", "family": "dipole layers between amorphous silica and largely crystalline hafnia", "design": {"dopant": "Th", "codopant": null, "share": 50}, "added_cations_1e14_per_cm2": {"Th": 7.26}, "method": "Learned potentials made this structure. NEP89 quenched the two films, and PET-MAD relaxed them, and then, with every mass set to 25 u, melted the middle of the stack at 5000 K, held it at 3200 K for 4.5 ps, cooled it to 1400 K in 9 ps and then to 100 K, and relaxed it. r²SCAN at 500 eV (PAW, Γ point, dipole correction) then relaxed it for up to 12 steps, towards 0.12 eV/Å. Atoms tagged 0 stayed where the potentials put them, and those tagged 2 moved as one body. The undoped stacks' and crystalline oxides' values were calculated beforehand in the DFT code, with the same PAW files. A threshold shift is the vacuum step of a blank, which is the same stack with a layer of HfO₂, less this stack's.", "check_against_measurements": "This method missed its check: for six elements, differences between mean shifts were 0.32 V off, where 0.25 was allowed and predicting no change gives 0.44. That supports a large change's direction, and not its size. The other quantities are unchecked. No measured shift was compared for Th.", "limits": "There is no silicon channel, gate metal or fixed charge, and the layer was put at the interface by hand. The potentials have no explicit long-range electrostatics. PET-MAD's energies favour large dipoles more than r²SCAN's do, so it probably exaggerates differences between layers. The slab's free faces can set its gap. The melt's height is fixed by an assumed volume for each oxide, which the added thickness mostly repeats.", "note": "This is one small glass. Its step scatters from glass to glass by 0.6 to 1.2 V, depending on the layer, so only the mean of many is a prediction. A state's shares are as the DFT code divides it among the atoms, and another division would give other shares.", "zero_of_the_shifts": "The blank only adds HfO₂ to HfO₂, which should shift nothing, yet its vacuum step lies 0.26 ± 0.05 V from that of the stack with no layer, for an unknown cause. So the zero of these shifts is unsure by about that much, and those from the blank were mostly more negative than the measured ones.", "threshold_shift_of_all_cells_V": {"mean": -0.469, "standard_error": 0.066, "cells": 127, "mean_from_the_stack_with_no_layer": -0.197}, "r2SCAN": {"vacuum_step_hafnia_less_silica_eV": -0.933, "slab_gap_eV": 4.048, "highest_filled_state_shares": {"O": 0.93, "Si": 0.0, "Hf": 0.01, "Th": 0.06}, "lowest_empty_state_shares": {"O": 0.39, "Si": 0.0, "Hf": 0.61, "Th": 0.0}, "threshold_shift_V": -0.655, "largest_force_left_eV_per_angstrom": 0.486, "dopants": {"Th": {"effective_coordination_number": 5.49, "oxygen_bond_angstrom": 2.336, "share_of_its_oxygens_on_Si": 0.34, "share_of_its_oxygens_on_Hf": 0.47}}, "Si_O_Si_bridges": 44, "oxygens_on_one_Si": 8, "O_O_bonds": 0}, "structure_from_the_learned_potentials": {"cell_angstrom": [10.5, 10.5, 30.0], "elements": "O Si O O Si O O O O O O O Si Si O O Si Si O O Si O O O O O O Si Si O Si Si O Si Si Si O Si O O O Si Si O O O O O Si Si O O Si Si O O O O O O Si O O O O Si O O O O Si O O O O Hf O O Hf O O O O O O O Hf O O O O O O Hf O O O O Hf O O O Hf Hf O O Hf Hf O O O O O O O O Hf O Hf O Hf Hf O Hf O Hf O Hf O Hf Hf O Hf O O Hf O Hf Hf O O Hf O Hf O Th O O O Th Th O Th O O O O Th O Th O O O Th O O O Th", "tags": "111010100010011100000100100111111011000101011111000100100001010010110010122222112211112221212122112212111122211111121222122221212111212122211211111111111111111111111111", "positions_angstrom": [[0.847, 6.217, 11.651], [0.809, 4.683, 11.176], [9.523, 1.837, 11.996], [10.174, 3.996, 5.487], [4.21, 0.967, 10.887], [6.128, 1.006, 5.965], [3.296, 2.084, 10.049], [4.032, 7.667, 8.588], [0.287, 7.834, 7.803], [8.171, 8.088, 8.153], [4.239, 9.885, 10.454], [9.475, 1.37, 5.878], [5.433, 10.312, 6.859], [3.482, 3.713, 9.764], [9.93, 8.453, 10.048], [8.612, 7.241, 12.072], [9.619, 8.668, 8.553], [2.504, 10.096, 7.121], [2.319, 4.42, 5.866], [2.261, 8.677, 6.319], [0.765, 8.012, 6.259], [6.871, 7.192, 10.169], [1.303, 0.606, 6.748], [10.314, 9.224, 5.648], [6.305, 8.289, 12.697], [5.412, 8.695, 6.542], [7.575, 3.194, 5.789], [2.849, 1.109, 13.736], [1.665, 7.569, 11.998], [4.744, 4.328, 10.578], [6.965, 7.134, 11.815], [8.222, 0.922, 11.642], [2.434, 10.37, 14.744], [4.936, 7.294, 7.284], [5.119, 4.727, 12.142], [0.169, 2.33, 12.989], [6.409, 2.52, 8.091], [6.594, 1.3, 9.153], [6.242, 6.45, 7.731], [5.426, 5.78, 15.578], [8.523, 5.543, 8.711], [9.44, 8.51, 11.594], [10.264, 0.127, 6.532], [7.983, 1.116, 10.01], [10.163, 4.266, 10.123], [2.29, 7.686, 13.455], [5.538, 3.438, 12.998], [6.471, 5.642, 12.166], [9.132, 2.937, 6.196], [0.816, 5.0, 6.119], [6.099, 10.469, 8.342], [2.192, 4.326, 10.488], [6.217, 2.586, 6.466], [9.75, 4.507, 8.585], [3.364, 2.318, 14.693], [9.269, 3.171, 7.8], [0.504, 5.069, 7.717], [4.152, 6.164, 6.408], [0.719, 6.55, 5.555], [2.532, 7.967, 10.707], [3.755, 4.588, 6.638], [3.926, 5.488, 12.919], [2.544, 9.824, 8.713], [3.454, 4.271, 8.202], [8.693, 9.857, 11.914], [7.463, 6.754, 8.724], [7.109, 1.041, 12.77], [5.647, 1.526, 10.442], [3.888, 0.28, 6.718], [4.923, 3.544, 6.14], [3.391, 8.788, 9.618], [9.679, 10.195, 7.995], [3.748, 0.784, 17.116], [2.75, 2.413, 22.493], [0.024, 2.405, 22.688], [4.154, 7.655, 22.983], [2.782, 0.656, 24.444], [8.033, 0.657, 24.444], [10.264, 4.233, 18.914], [6.662, 5.48, 18.441], [0.018, 5.902, 22.692], [8.028, 4.156, 24.459], [1.18, 5.678, 19.202], [1.866, 4.806, 15.512], [1.238, 2.839, 19.175], [3.995, 9.317, 18.776], [9.4, 4.152, 22.983], [2.778, 4.154, 24.453], [0.343, 0.65, 24.503], [1.475, 1.41, 12.868], [2.741, 5.899, 22.496], [9.169, 4.112, 20.682], [7.991, 5.899, 22.498], [7.716, 5.866, 20.234], [8.0, 2.415, 22.497], [0.024, 9.4, 22.684], [1.411, 9.282, 18.724], [3.94, 7.701, 20.909], [1.491, 2.404, 24.075], [8.03, 7.653, 24.448], [4.082, 5.931, 18.796], [5.589, 7.659, 24.513], [7.751, 9.439, 20.253], [0.018, 0.564, 19.115], [9.126, 2.204, 18.729], [6.777, 7.638, 20.031], [4.154, 4.156, 22.983], [6.742, 2.408, 24.08], [5.27, 9.404, 22.691], [6.557, 4.127, 20.567], [9.152, 0.678, 20.792], [0.6, 0.915, 17.158], [9.202, 7.629, 20.848], [3.664, 4.185, 20.784], [0.408, 8.637, 12.298], [0.339, 7.653, 24.508], [5.164, 4.155, 18.957], [5.594, 0.656, 24.505], [9.406, 7.651, 22.98], [5.586, 4.156, 24.512], [2.781, 9.524, 17.066], [4.159, 0.658, 22.979], [2.778, 7.652, 24.45], [6.738, 5.905, 24.083], [5.275, 2.408, 22.69], [7.72, 2.36, 20.316], [5.267, 5.907, 22.697], [2.707, 9.321, 20.395], [2.748, 9.403, 22.495], [2.84, 6.081, 20.359], [0.003, 7.612, 19.32], [10.317, 2.497, 14.555], [1.49, 9.4, 24.075], [1.445, 7.689, 20.686], [8.0, 9.403, 22.496], [2.643, 2.264, 20.474], [0.336, 4.151, 24.509], [9.41, 0.652, 22.978], [6.74, 9.404, 24.077], [3.961, 0.601, 20.772], [6.402, 2.36, 18.656], [1.486, 5.9, 24.079], [9.208, 6.064, 18.771], [5.209, 0.661, 18.974], [6.812, 8.516, 15.979], [8.879, 1.835, 16.294], [9.358, 9.363, 18.913], [3.911, 0.886, 12.492], [0.472, 3.917, 12.592], [6.802, 9.883, 14.344], [10.164, 4.956, 14.966], [8.995, 10.343, 15.016], [2.479, 2.679, 16.8], [8.108, 3.839, 15.424], [9.917, 7.043, 14.747], [3.87, 2.418, 18.968], [4.035, 8.169, 16.365], [5.824, 7.568, 17.701], [1.37, 8.226, 16.335], [5.842, 3.48, 15.131], [6.609, 9.762, 18.515], [6.739, 1.396, 15.651], [4.415, 3.765, 16.962], [3.46, 6.366, 14.946], [6.593, 0.657, 20.588], [1.444, 0.582, 20.527], [10.334, 3.84, 16.967], [0.351, 9.06, 14.706]]}, "structure_after_r2SCAN": {"cell_angstrom": [10.5, 10.5, 30.0], "elements": "O Si O O Si O O O O O O O Si Si O O Si Si O O Si O O O O O O Si Si O Si Si O Si Si Si O Si O O O Si Si O O O O O Si Si O O Si Si O O O O O O Si O O O O Si O O O O Si O O O O Hf O O Hf O O O O O O O Hf O O O O O O Hf O O O O Hf O O O Hf Hf O O Hf Hf O O O O O O O O Hf O Hf O Hf Hf O Hf O Hf O Hf O Hf Hf O Hf O O Hf O Hf Hf O O Hf O Hf O Th O O O Th Th O Th O O O O Th O Th O O O Th O O O Th", "tags": "111010100010011100000100100111111011000101011111000100100001010010110010122222112211112221212122112212111122211111121222122221212111212122211211111111111111111111111111", "positions_angstrom": [[0.842, 6.12, 11.766], [0.956, 4.649, 11.082], [9.845, 1.654, 11.701], [10.174, 3.996, 5.487], [4.251, 0.926, 10.87], [6.128, 1.006, 5.965], [3.325, 2.093, 10.101], [4.032, 7.667, 8.588], [0.287, 7.834, 7.803], [8.171, 8.088, 8.153], [4.226, 9.843, 10.44], [9.475, 1.37, 5.878], [5.433, 10.312, 6.859], [3.577, 3.706, 9.725], [9.895, 8.517, 10.096], [8.633, 7.256, 12.1], [9.619, 8.668, 8.553], [2.504, 10.096, 7.121], [2.319, 4.42, 5.866], [2.261, 8.677, 6.319], [0.765, 8.012, 6.259], [6.884, 7.163, 10.19], [1.303, 0.606, 6.748], [10.314, 9.224, 5.648], [6.268, 8.136, 12.749], [5.412, 8.695, 6.542], [7.575, 3.194, 5.789], [2.996, 0.885, 13.608], [1.605, 7.556, 11.968], [4.932, 4.279, 10.396], [7.009, 7.052, 11.832], [8.358, 1.01, 11.542], [2.823, 10.123, 14.616], [4.936, 7.294, 7.284], [5.168, 4.808, 11.932], [0.472, 2.082, 12.75], [6.409, 2.52, 8.091], [6.594, 1.3, 9.153], [6.242, 6.45, 7.731], [5.978, 5.834, 15.168], [8.523, 5.543, 8.711], [9.416, 8.56, 11.604], [10.264, 0.127, 6.532], [8.028, 1.175, 9.935], [10.242, 4.268, 10.102], [2.311, 7.676, 13.383], [5.182, 3.586, 12.977], [6.684, 5.474, 12.103], [9.132, 2.937, 6.196], [0.816, 5.0, 6.119], [6.099, 10.469, 8.342], [2.35, 4.503, 10.388], [6.217, 2.586, 6.466], [9.75, 4.507, 8.585], [3.22, 2.216, 14.454], [9.269, 3.171, 7.8], [0.504, 5.069, 7.717], [4.152, 6.164, 6.408], [0.719, 6.55, 5.555], [2.389, 7.966, 10.634], [3.755, 4.588, 6.638], [4.105, 5.938, 12.374], [2.544, 9.824, 8.713], [3.454, 4.271, 8.202], [8.515, 9.863, 11.886], [7.463, 6.754, 8.724], [7.39, 1.42, 12.731], [5.683, 1.482, 10.448], [3.888, 0.28, 6.718], [4.923, 3.544, 6.14], [3.359, 8.763, 9.609], [9.679, 10.195, 7.995], [4.368, 0.835, 16.789], [3.554, 2.391, 22.062], [0.829, 2.383, 22.256], [4.959, 7.633, 22.552], [3.587, 0.634, 24.012], [8.838, 0.635, 24.013], [11.047, 4.188, 18.572], [7.47, 5.504, 17.998], [0.822, 5.88, 22.261], [8.832, 4.134, 24.027], [2.001, 5.578, 18.839], [2.618, 4.911, 15.212], [2.018, 2.751, 18.803], [4.823, 9.264, 18.309], [10.206, 4.13, 22.552], [3.583, 4.132, 24.022], [1.148, 0.628, 24.071], [1.639, 0.97, 12.67], [3.546, 5.877, 22.064], [9.966, 4.121, 20.326], [8.796, 5.878, 22.066], [8.537, 5.874, 19.802], [8.805, 2.394, 22.066], [0.829, 9.378, 22.253], [2.198, 9.359, 18.358], [4.765, 7.676, 20.476], [2.296, 2.382, 23.644], [8.835, 7.631, 24.017], [4.874, 5.905, 18.324], [6.394, 7.638, 24.082], [8.548, 9.434, 19.802], [0.829, 0.532, 18.762], [9.917, 2.238, 18.437], [7.589, 7.637, 19.585], [4.959, 4.134, 22.551], [7.547, 2.386, 23.649], [6.075, 9.382, 22.26], [7.362, 4.129, 20.129], [9.943, 0.611, 20.38], [1.062, 0.799, 16.752], [10.029, 7.582, 20.406], [4.486, 4.181, 20.375], [0.352, 8.619, 12.361], [1.144, 7.631, 24.076], [5.996, 4.156, 18.504], [6.398, 0.634, 24.074], [10.21, 7.629, 22.549], [6.392, 4.134, 24.08], [3.529, 9.524, 16.638], [4.964, 0.636, 22.548], [3.583, 7.631, 24.019], [7.542, 5.883, 23.652], [6.08, 2.386, 22.259], [8.487, 2.351, 19.926], [6.072, 5.886, 22.265], [3.542, 9.308, 19.954], [3.553, 9.381, 22.063], [3.671, 6.055, 19.928], [0.835, 7.573, 18.871], [10.659, 2.356, 14.287], [2.295, 9.378, 23.644], [2.281, 7.662, 20.213], [8.805, 9.381, 22.064], [3.48, 2.228, 20.066], [1.141, 4.13, 24.078], [10.216, 0.63, 22.546], [7.545, 9.383, 23.646], [4.787, 0.57, 20.319], [7.253, 2.349, 18.211], [2.291, 5.878, 23.648], [10.036, 6.005, 18.354], [5.996, 0.671, 18.484], [7.726, 8.396, 15.619], [9.394, 1.762, 16.11], [10.156, 9.308, 18.469], [4.165, 0.778, 12.486], [0.881, 3.647, 12.367], [7.156, 9.905, 14.215], [10.875, 4.861, 14.704], [9.398, 10.351, 14.751], [3.154, 2.848, 16.519], [8.777, 3.875, 15.229], [10.331, 6.91, 14.904], [4.73, 2.449, 18.599], [4.975, 8.49, 15.73], [6.594, 7.564, 17.271], [2.208, 7.975, 16.198], [6.599, 3.642, 14.704], [7.423, 9.786, 18.049], [7.217, 1.403, 15.436], [5.275, 3.686, 16.536], [4.044, 6.608, 14.546], [7.379, 0.643, 20.143], [2.277, 0.562, 20.174], [11.17, 3.728, 16.632], [0.666, 8.892, 14.887]]}, "run_times": ["melt and quench of 2 cells with the learned potential PET-MAD, 64 runs (168 atoms): 2,776 to 5,001 s each on 4 vCPUs (AMD EPYC, Intel Xeon).", "r²SCAN relaxation, 127 runs (168 atoms): 162 to 802 s each on 16 vCPUs (AMD EPYC, Intel Xeon).", "HSE06 single point, 4 runs (168 atoms): 509 to 933 s each on 16 vCPUs (AMD EPYC, Intel Xeon)."]}